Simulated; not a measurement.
{"formula": "Co7Pd", "space_group": "P-6m2", "property": "orbital make-up of the electronic states", "method": {"name": "r²SCAN, with Löwdin's projections of the states", "program": "our DFT code", "known_error": "In our tests on 61 crystals, our DFT code and VASP agreed within 0.05 eV on a centre and 1 point on a share nine times in ten, but another choice of orbitals often changes a share by 10 to 60% of itself, and typically moves a centre by 0.1 eV, or by 0.3 for an early metal's d and 0.7 for a metal's p."}, "notes": ["Our DFT code projects the states on free atoms' orbitals, made orthogonal by Löwdin's method, and our own script averages over energy, so counts and shares are approximate.", "A shell's centre is the mean energy of the middle 80% of its filled states, over all its element's atoms, and its marks are the means around their 10% and 90% points. Its count includes its share of the bonds, so a formally empty shell has one too.", "Energies are from the Fermi level, and states are counted down to −12 eV. A shell may have gaps between its marks, so its centre is a mean and needn't be a level. Weight in a distant band can pull a mark far out, and the centre too.", "Densities of states are of both spins, and are converged to about 5%, except beside narrow peaks and in dips. Those at the Fermi level are averaged over about 0.1 eV, so beside a steep edge they take in its tail.", "The rest of the states lies in shells that aren't named, such as most elements' outer s, or in no orbital, as between the atoms. Most metals' empty p shells aren't projected on, so their neighbours' counts and shares take in part of that weight.", "The remaining notes are on the crystal's structure and ground state.", "r²SCAN puts the magnetic metals Cr, Fe and Co too low in energy beside many of their compounds, so one that has been made can seem unstable, most of all where that element is among its competing phases.", "r²SCAN can give a metal moments that are too large, or that the real one lacks, and can choose the wrong order."], "structure": {"cell": {"a": 5.061, "c": 4.07}, "sites": [["Co", "1a", 0, 0, 0], ["Co", "3j", 0.5062, 0.4938, 0], ["Co", "3k", 0.8331, 0.1669, 0.5], ["Pd", "1d", "1/3", "2/3", 0.5]], "relaxed_in": "r²SCAN", "starting_structure": "a calculated one from the Alexandria database"}, "values": {"filled_shells": {"Co 3d": {"electrons_per_atom": 7.7, "centre_eV": -2.71, "lower_mark_eV": -4.9, "upper_mark_eV": -0.8}, "Pd 4d": {"electrons_per_atom": 9.3, "centre_eV": -4.12, "lower_mark_eV": -5.8, "upper_mark_eV": -1.5}}, "states_at_the_fermi_level_per_eV_per_atom": 0.84, "mean_states_per_eV_per_atom_in_ranges_from_the_fermi_level": {"−1.5 to 0 eV": 1.14, "−0.3 to 0 eV": 0.64, "0 to 0.3 eV": 0.8, "0 to 1.5 eV": 1.15}, "shares_at_the_fermi_level_percent": {"Co 3d": 84, "Pd 4d": 3, "the rest": 12}, "states_at_the_fermi_level_per_eV_per_atom_of_its_element": {"Co 3d": 0.81, "Pd 4d": 0.23}}, "ground_state": {"method": "r²SCAN", "program": "our DFT code", "energy_above_hull_meV_per_atom": 60, "magnetic_order": "ferromagnetic"}, "notes_on_the_results": {"notes": ["Within 1.5 eV of the Fermi level the density of states, per eV and atom and averaged over about 0.1 eV, is highest (2.29) at the lower end of that range. Within 1.5 eV of the Fermi level it is lowest (0.59) at +0.35 eV."]}, "run_times": {"this_property": ["Our DFT code, r²SCAN single point with density of states (8 atoms, 576 k-points, 3,600-point k-mesh for the density of states, spin-polarised): 38 s on 16 vCPUs (AMD EPYC)."]}}